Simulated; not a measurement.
{"formula": "TlBiMg2O6", "space_group": "R3", "property": "spin–orbit splittings at the band edges", "method": {"name": "r²SCAN with spin–orbit coupling", "program": "dft", "known_error": "In our tests on 11 semiconductors with no atom heavier than tellurium, r²SCAN's split-off energies were typically 5% under the measured ones (in Carrier and Wei, arXiv:cond-mat/0403409), while its gaps are usually too narrow, and its spin splittings have had only one test against measurement (Sakano et al., arXiv:1205.3005)."}, "notes": ["The bands, and so the gap, were made self-consistent with spin–orbit coupling, with no atom moved.", "Coordinates of k are in the reciprocal axes of the conventional cell.", "The remaining notes are on the crystal's structure and ground state.", "The gap in r²SCAN is typically 20 to 30% too narrow, by our tests."], "structure": {"cell": {"a": 5.401, "c": 14.38}, "sites": [["Tl", "3a", 0, 0, 0], ["Bi", "3a", 0, 0, 0.486], ["Mg", "3a", 0, 0, 0.2769], ["Mg", "3a", 0, 0, 0.7823], ["O", "9b", 0.0089, 0.6966, 0.878], ["O", "9b", 0.0278, 0.3951, 0.0485]], "relaxed_in": "r²SCAN", "starting_structure": "a calculated one from the Alexandria database"}, "values": {"r²SCAN_gap_without_the_coupling_eV": 1.21, "r²SCAN_gap_with_the_coupling_eV": 1.21, "valence_top_at": "near k = (0, 0, 0.5)", "conduction_bottom_at": "Γ", "valence_spin_splitting_meV": 7, "conduction_spin_splitting_meV": 0, "conduction_spin_splitting_coefficient_α_eV_Å": "under 0.05"}, "ground_state": {"method": "r²SCAN", "program": "dft", "energy_above_hull_meV_per_atom": 0, "magnetic_order": "none"}, "notes_on_the_results": {"notes": ["Without the coupling, neither edge is a threefold level that lies clear of the other bands, so no split-off energy is given.", "Spins at the valence edge: the band's two branches lie 6.6 meV apart. The edge is a valley away from the k-points at which time reversal makes them meet, so it has no linear coefficient. Of such points the band comes nearest to the edge at Γ, 49 meV lower, near which its branches part by 2αk, with α of 0.38 eV Å along [0 0 1] and next to nothing across it.", "Spins at the conduction edge: the band's two branches lie within 1 meV of each other. Near Γ they have no splitting that is linear in k, or one with a coefficient under 0.05 eV Å. The fit gives about 0.036, which is too small to be resolved here."]}, "run_times": {"this_property": ["r²SCAN+SOC single point with band energies (10 atoms, 98 k-points, with a search for the band edges over many further k-points): 8 s on 16 vCPUs (AMD EPYC)."]}}